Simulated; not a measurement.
{"formula": "Nb12Ge3As", "space_group": "Pmmm", "property": "relaxed structure and formation energy", "method": {"name": "r²SCAN", "program": "dft", "known_error": "On alloys and other crystals with few anions or none in our tests, it missed measured formation enthalpies by 0.05 eV per atom and volumes by 1.5% on average. Its competing phases and elements may have used any of our builds. Put on one zero, their energies agreed within 0.13 meV per atom in nine of ten, but about one magnetic run in fifty ended in another state."}, "notes": ["A learned potential took the relaxation's first steps, and DFT finished it. No distortion of lower symmetry was looked for, except any that an order of spins or orbitals brings, so the crystal may be unstable against one.", "The hull is built from a list of measured and predicted phases of these elements, in the same method. Most of those were relaxed by a learned potential and then loosely by DFT, which in a few left the potential's cell as it was.", "In our tests the cohesive energies of 22 transition metals missed by 0.4 eV per atom on average, and a compound carries its elements' errors in proportion.", "The states at the Fermi level are averaged over about 0.1 eV.", "A label such as Nb1 counts that element's sites, in the structure's order.", "The formation energy is relative to bcc Nb, diamond Ge and black As (not its usual form).", "Our list of phases has no other structure of this formula, so none was compared."], "values": {"formation_energy_eV_per_atom": -0.359, "energy_above_hull_meV_per_atom": 56, "cohesive_energy_eV_per_atom": 6.09, "band_gap_eV": 0.0, "states_at_fermi_level_per_eV_per_atom": 1.34, "unenhanced_sommerfeld_coefficient_mJ_per_K2_per_mol_of_atoms": 3.17, "density_g_per_cm3": 8.6, "volume_Å3_per_atom": 17.0, "magnetic_order": "none", "dimensions_of_bonding": 3, "is_polar": false, "nearest_neighbours_Å": {"Nb–Nb": 2.54, "Nb–As": 2.87, "Nb–Ge": 2.87}, "neighbours": {"Nb1 and Nb3": "10 Nb (2 at 2.54 to 2.60 and 8 at 3.15 to 3.16 Å) and 4 Ge at 2.87 to 2.88 Å", "Nb2 and Nb4": "10 Nb (2 at 2.55 to 2.60 and 8 at 3.14 to 3.15 Å), 2 As at 2.87 Å and 2 Ge at 2.88 Å", "Nb5": "10 Nb (2 at 2.57 and 8 at 3.14 to 3.16 Å), 1 As at 2.87 Å and 3 Ge at 2.88 Å", "Ge1 and Ge2": "12 Nb at 2.87 to 2.88 Å [icosahedron]", "As": "12 Nb at 2.87 Å [AsNb₁₂ icosahedron]"}, "lowest_mixture_of_other_formulas": [{"formula": "Nb2Ge", "space_group": "Pnma", "share_of_atoms": 0.562, "formation_energy_eV_per_atom": -0.511, "structure_is_from": "Alexandria"}, {"formula": "Nb3As", "space_group": "P4_2/n", "share_of_atoms": 0.25, "formation_energy_eV_per_atom": -0.508, "structure_is_from": "the Materials Project"}, {"formula": "Nb", "share_of_atoms": 0.188}], "energy_above_that_mixture_meV_per_atom": 56}, "structure": {"cell": {"a": 5.141, "b": 5.146, "c": 10.278}, "sites": [["Nb", "2m", 0, 0.2528, 0], ["Nb", "2n", 0, 0.2502, 0.5], ["Nb", "2s", 0.5, 0, 0.1235], ["Nb", "2s", 0.5, 0, 0.3761], ["Nb", "4x", 0.2503, 0.5, 0.2505], ["Ge", "1f", 0.5, 0.5, 0], ["Ge", "2q", 0, 0, 0.2498], ["As", "1h", 0.5, 0.5, 0.5]], "relaxed_in": "r²SCAN", "before_relaxation": {"source": "a calculated one, made by putting other elements into a structure from the Materials Project or the Crystallography Open Database and relaxing it with the learned potential PET-OMat", "space_group": "Pmmm", "cell": {"a": 5.165, "b": 5.174, "c": 10.343}, "sites": [["Nb", "2m", 0, 0.2499, 0], ["Nb", "2n", 0, 0.2496, 0.5], ["Nb", "2s", 0.5, 0, 0.1245], ["Nb", "2s", 0.5, 0, 0.3751], ["Nb", "4x", 0.2499, 0.5, 0.2507], ["Ge", "1f", 0.5, 0.5, 0], ["Ge", "2q", 0, 0, 0.2493], ["As", "1h", 0.5, 0.5, 0.5]]}}, "notes_on_the_results": {"notes": ["Weak moments appear on a coarse mesh of k-points, but the finest leaves only a net 0.42 μB in its cell of 16 atoms, which counts as a trace."]}, "run_times": {"relaxation_and_ground_state": ["The learned potential PET-MAD, first guess at the structure, which DFT may not use (16 atoms): 11 s on 4 vCPUs (Intel Xeon).", "r²SCAN single point, 10 runs (16 atoms): from 17 s (144 k-points, light settings) to 3.6 min (320 k-points, spin-polarised) on 4 vCPUs, summing to 11 min.", "r²SCAN single point, 4 runs (16 atoms, 144 k-points, spin-polarised, light settings): 11 to 19 s each on 16 vCPUs, summing to 55 s.", "r²SCAN relaxation (16 atoms, 144 k-points, spin-polarised, 6 steps): 2.5 min on 4 vCPUs (Intel Xeon 6975P-C).", "r²SCAN relaxation (16 atoms, 320 k-points, spin-polarised, 5 steps): 6 s on one H100 GPU.", "r²SCAN single point with band energies (16 atoms, 180 k-points, bands at 170 k-points): 39 s on 4 vCPUs (AMD EPYC 9R45).", "Together these used 72 vCPU-minutes and 6 s of an H100."]}}